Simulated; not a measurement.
{"formula": "BaAg2Te2", "space_group": "Pnma", "property": "vacancy", "of": {"defect": "Ag vacancy", "site": ["Ag", "4c", 0.0574, 0.25, 0.5475], "charge": 0}, "method": {"name": "r²SCAN+rVV10 supercell, relaxed in a fixed cell", "program": "our DFT code", "known_error": "In 25 pure metals the vacancy's energy was 0.3 eV from the measured one on average and up to 1.1 eV off, and five vacancies other than O's in compounds with a gap were 0.2 to 1.1 eV too low; no alloy or metallic compound was checked, and of magnetic compounds only two oxides, whose O vacancies were 0.3 and 0.9 eV too high."}, "notes": ["It is in a supercell of 60 atoms that repeats every 10.9 Å.", "In the compound the chemical potential of Ag is at most its element's, and wherever it is lower, the vacancy costs less by as much.", "This functional tends to spread holes that may really be localised, with a distortion and a deep level, and no starting structure was made to localise a single one.", "Only the neutral defect was calculated, though in a crystal with a gap a charged one may cost less.", "An element's sites are numbered in the order in which the structure lists them.", "The values leave out spin–orbit coupling.", "The remaining notes are on the crystal's structure and ground state.", "r²SCAN+rVV10 puts Cu's and Ag's filled d levels too high, so such a compound's gap is typically 0.6 to 1.1 eV too narrow, and can close.", "With spin–orbit coupling a gap in r²SCAN+rVV10 is usually too narrow, so it needn't be nearer the real one than the gap without."], "caution": "Some of these results are doubtful; see the notes after them.", "values": {"formation_energy_with_its_atom_put_in_its_element_eV": 0.27, "the_same_with_no_atom_moved_eV": 0.45, "element_as": "fcc Ag (space group Fm-3m)", "change_of_net_moment_muB": null}, "structure": {"cell": {"a": 10.908, "b": 4.602, "c": 11.824}, "sites": [["Ag", "4c", 0.0566, 0.25, 0.0816], ["Ag", "4c", 0.0574, 0.25, 0.5475], ["Ba", "4c", 0.2543, 0.25, 0.8066], ["Te", "4c", 0.3149, 0.25, 0.5196], ["Te", "4c", 0.4794, 0.25, 0.1886]], "relaxed_in": "r²SCAN+rVV10", "starting_structure": "a calculated one from the Materials Project"}, "ground_state": {"method": "r²SCAN+rVV10", "program": "our DFT code", "energy_above_hull_meV_per_atom": 0, "magnetic_order": "none"}, "notes_on_the_results": {"notes": ["Of the sites that DFT relaxed, the cheapest is Ag2.", "Relaxing moves the nearest atoms: 4 Te by 0.04 to 0.20 Å inwards; 2 Ag by 0.08 Å inwards.", "It has no moment in this cell, where both spins share an odd number of electrons equally, though a lone vacancy would have at least one unpaired. The crystal's gap in r²SCAN+rVV10 is 1.10 eV, and the vacancy leaves 1.0 holes in the valence band or near it. Electrons or holes crowd the band of so small a cell, and an estimate of that, 0.14 eV, has been taken off the energy. Even so, the vacancy's energy can lie 0.5 eV from a lone one's.", "A learned potential (PET-OMat) gave DFT its first guesses, and found no other low minimum by pushing the atoms around this vacancy. Also relaxed: Ag1, 0.11 eV higher (its largest move is Te's 0.17 Å).", "The remaining notes are on the crystal's structure and ground state.", "An estimate puts this formula's other structure higher. It rests on a stored DFT result in VASP's r²SCAN+rVV10, shifted by a fit to the scale of our DFT code's r²SCAN+rVV10. Only the shift depends on a structure that a learned potential relaxed.", "The ground state's band edges weren't searched for again with spin–orbit coupling, so its gap with that may be too wide."]}, "run_times": {"this_property": ["The learned potential PET-OMat, relaxations of a supercell with a vacancy (59 atoms, 2 defect positions): 40 s on 16 vCPUs (AMD EPYC).", "Our DFT code, r²SCAN+rVV10 relaxation in a fixed cell, 3 runs (4 k-points): from 39 s to 40 s (both of those: 59 atoms, 4 steps) on 16 vCPUs (AMD EPYC), summing to 2.0 min.", "Our DFT code, r²SCAN+rVV10 single point, 8 runs: from 9 s (20 atoms, 12 k-points) to 2.4 min (59 atoms, 4 k-points, spin-polarised) on 4 vCPUs, summing to 9.9 min.", "Our DFT code, r²SCAN+rVV10 single point (59 atoms, 12 k-points): 62 s on 16 vCPUs (AMD EPYC).", "Our DFT code, r²SCAN+rVV10 single point (59 atoms, 12 k-points): 5 s on one H100 GPU.", "Together these used 98 vCPU-minutes and 5 s of an H100.", "Its runs, timed or not, include those on the perfect crystal, but not any shared ones behind its element's energy."]}}